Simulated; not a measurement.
{"formula": "CdSnSbP", "space_group": "Cc", "property": "doping limits", "method": {"name": "r²SCAN+rVV10 supercells of the charged native defects, at one k-point, corrected for their size, and set against HSE06's band edges", "program": "VASP 6.6.1, with our DFT code for the band edges and the permittivity, and pydefect 0.10.1 for the correction", "known_error": "Where two crystals' limits differed by 0.75 eV or more, the one with the lower value had reached the higher measured carrier density in 26 of 26 p-type pairs, mostly against three oxides, and 36 of 47 n-type ones, and in wide gaps the limits can be too hopeful by 0.7 eV or more."}, "notes": ["A limit is the Fermi level at which the first of these native defects costs nothing, and says nothing of whether a dopant dissolves or is shallow."], "caution": "Some of these results are doubtful; see the notes after them.", "values": {"host_band_gap_eV": 0.59, "p_type_limit_above_valence_band_eV": -0.09, "n_type_limit_below_conduction_band_eV": -0.29, "growth_for_these_limits": "the best for each doping"}, "structure": {"cell": {"a": 8.801, "b": 8.81, "c": 7.432, "beta": 125.24}, "sites": [["Cd", "4a", 0, 0.1485, 0], ["Sn", "4a", 0.0355, 0.3877, 0.5012], ["Sb", "4a", 0.1457, 0.121, 0.7504], ["P", "4a", 0.1446, 0.3806, 0.251]], "relaxed_in": "r²SCAN+rVV10", "starting_structure": "a calculated one from the Open Quantum Materials Database"}, "ground_state": {"method": "r²SCAN+rVV10", "program": "our DFT code", "energy_above_hull_meV_per_atom": 20, "magnetic_order": "none"}, "notes_on_the_results": {"notes": ["The limits are from vacancies of Cd, Sn, Sb and P; interstitial Cd, Sn, Sb and P; the antisites P on Cd, P on Sn, Sb on Cd, Sb on Sn, Cd on P, Cd on Sb, Sn on Cd, Cd on Sn, Sn on P and Sn on Sb. Net charges are in brackets, with any spin. With its electrons paired, each is taken at its usual charges, or, if it has none, at growing charges of both signs, up to one that is too great for it, and beyond 4 only as far as its ions' full charges lead. Unpaired electrons are tried where one of those states has a level for them. A listed state needn't be the defect's stable one anywhere in the gap, and at a high charge may include carriers that the host traps beside it. The supercell has 48 atoms, and its images lie 11.5 Å apart. There, at one mean-value k-point, away from Γ, VASP relaxed 125 defect structures with PBEsol, and then, with r²SCAN+rVV10, each defect's best at each charge that it held. A relaxation stops, often at its first step in the second functional, once it is predicted to gain under 4 meV more in the first or 8 meV in the second, and that gain is counted. One that runs out of steps may have up to 50 meV left. The size correction (after Kumagai and Oba) uses a static permittivity of 13.7 to 14.7 by axis, from our DFT code's perturbation theory with r²SCAN. That functional gives this crystal a direct gap of only 0.31 eV, so the permittivity is a rough one, from a coarse k-mesh that avoids the points of high symmetry.", "Aligned by the mean electrostatic potential, HSE06's valence-band top lies 0.17 eV below r²SCAN+rVV10's, and its conduction-band bottom 0.14 eV above r²SCAN+rVV10's, whose gap is 0.29 eV with the supercell's settings. These values leave out spin–orbit coupling, which narrows the ground state's gap by 0.07 eV. The chemical potentials are bounded by the crystal's competing phases, calculated in our DFT code with r²SCAN+rVV10 at 0 K. Any lower form of its own formula is ignored. These energies put the crystal 20 meV per atom above its competing phases of other formulas, which is within the functional's error, so it is taken as level with them, which narrows the chemical potentials' range or fixes them.", "p-type limit: −0.09 eV, counted from the valence-band top into the gap, and so inside the band. Only with the Fermi level there would Sn on Cd (2+) cost nothing. By HSE06's edges that is too near the edge to tell whether p-type doping is hindered. This is with chemical potentials, counted from the elements at 0 K, of −0.11 eV for Cd, 0.00 eV for Sn, −0.05 eV for Sb and −0.27 eV for P, in equilibrium with elemental Sn, solid CdSnP₂ from the Materials Project, solid CdSnSb₂ from the Materials Project and solid CdSb from the Materials Project.", "In that growth, with the Fermi level at the valence-band top, the formation energies, in the order in which the donors would pin it, are 0.17 eV for Sn on Cd (2+), 1.05 eV for interstitial Cd (2+), 1.59 eV for Sb on Cd (3+), 0.61 eV for Sb on Sn (+), 1.95 eV for Cd on P (3+), 1.33 eV for Sb on Cd (2+, spin 1/2), 1.36 eV for Cd on P (2+, spin 1/2), 0.74 eV for Sn on Cd (+, spin 1/2), 2.21 eV for Cd on Sb (3+), 1.55 eV for Cd on Sb (2+, spin 1/2), 2.48 eV for interstitial Sb (3+), 1.67 eV for interstitial Sn (2+), 2.63 eV for P on Cd (3+), 2.78 eV for interstitial P (3+), 0.98 eV for Cd on P (+), 1.98 eV for P on Cd (2+, spin 1/2), 1.07 eV for P on Sn (+), 1.08 eV for Cd on Sb (+), 2.25 eV for interstitial Sb (2+, spin 1/2), 2.31 eV for interstitial P (2+, spin 1/2), 1.33 eV for Sb on Cd (+), 1.52 eV for the P vacancy (+), 1.56 eV for interstitial Cd (+, spin 1/2), 1.72 eV for the Sb vacancy (+), 1.82 eV for interstitial P (+), 1.89 eV for P on Cd (+), 2.06 eV for interstitial Sb (+) and 2.32 eV for interstitial Sn (+, spin 1/2). Where a defect costs more at a greater charge, by these energies it never takes that charge with the Fermi level in the gap. Sn on Cd (2+) has 2 P at 2.58 Å and 2 Sb at 2.83 Å, where Cd had 2 P at 2.56 Å and 2 Sb at 2.82 Å.", "n-type limit: −0.29 eV, counted from the conduction-band bottom into the gap, and so inside the band. Only with the Fermi level there would Cd on Sn (2−) cost nothing. By HSE06's edges that is too near the edge to tell whether n-type doping is hindered. This is with chemical potentials, counted from the elements at 0 K, of −0.20 eV for Cd, −0.02 eV for Sn, 0.00 eV for Sb and −0.22 eV for P, in equilibrium with elemental Sb, solid CdSnP₂ from the Materials Project, solid CdSnSb₂ from the Materials Project and solid SnSb from the Materials Project.", "In that growth, with the Fermi level at the conduction-band bottom, the formation energies, in the order in which the acceptors would pin it, are 0.59 eV for Cd on Sn (2−), 0.53 eV for Sn on Sb (−), 1.11 eV for the Cd vacancy (2−), 2.00 eV for the P vacancy (3−), 0.72 eV for Sn on P (−), 1.49 eV for the P vacancy (2−, spin 1/2), 3.20 eV for the Sn vacancy (4−), 3.21 eV for the P vacancy (4−, spin 1/2), 2.44 eV for the Sb vacancy (3−), 2.71 eV for the Sn vacancy (3−, spin 1/2), 0.91 eV for Cd on Sn (−, spin 1/2), 1.82 eV for the Sb vacancy (2−, spin 1/2), 0.95 eV for the P vacancy (−), 2.92 eV for Cd on P (3−), 3.19 eV for Cd on Sb (3−), 2.25 eV for Cd on Sb (2−, spin 1/2), 2.45 eV for Cd on P (2−, spin 1/2), 1.29 eV for the Sb vacancy (−), 4.19 eV for interstitial P (3−), 1.57 eV for Cd on Sb (−), 1.57 eV for the Cd vacancy (−, spin 1/2), 4.88 eV for interstitial Sb (3−), 1.68 eV for Cd on P (−), 3.58 eV for interstitial P (2−, spin 1/2), 3.82 eV for interstitial Sb (2−, spin 1/2), 2.08 eV for interstitial P (−) and 2.45 eV for interstitial Sb (−). Where a defect costs more at a greater charge, by these energies it never takes that charge with the Fermi level in the gap. For a lower form of interstitial Sb (3−) there is only a rough estimate from PBEsol, by which it would pin the Fermi level later. Cd on Sn (2−) has 2 P at 2.53 Å and 2 Sb at 2.80 Å, where Sn had 2 P at 2.54 Å and 2 Sb at 2.80 Å.", "The P vacancy (3+), the P vacancy (2+), the Sb vacancy (3+), the Sb vacancy (2+), interstitial Sn (4+), interstitial Sn (3+), Cd on P (5+), Cd on P (4+), Cd on Sb (5+) and Cd on Sb (4+) are left out, since each doesn't hold that charge here, and takes electrons from the valence band or from distant atoms. Whether a defect holds a charge was tested only in PBEsol or r²SCAN, so a state that is left out might be held with the Fermi level between r²SCAN's band edge and HSE06's. The p-type limit lies beyond r²SCAN's own band edge, so such a state could pin the Fermi level sooner. A hole or an electron in a wide orbital that is made of a band's own states is taken to move with that band's edge from r²SCAN to HSE06. The formation energies above include that change, which is 0.33 eV for the P vacancy (+), 0.33 eV for the Sb vacancy (+), 0.17 eV for interstitial P (2+, spin 1/2), 0.33 eV for P on Cd (3+), 0.33 eV for Cd on P (3+), 0.17 eV for Cd on P (2+, spin 1/2), 0.33 eV for Cd on Sb (3+), 0.17 eV for Cd on Sb (2+, spin 1/2), 0.14 eV for the P vacancy (4−, spin 1/2), 0.17 eV for the Cd vacancy (−, spin 1/2), 0.27 eV for interstitial Sb (3−), 0.14 eV for interstitial Sb (2−, spin 1/2), 0.14 eV for Cd on P (2−, spin 1/2), 0.27 eV for Cd on Sb (3−), 0.14 eV for Cd on Sb (2−, spin 1/2) and 0.17 eV for Cd on Sn (−, spin 1/2).", "The remaining notes are on the crystal's structure and ground state.", "In r²SCAN+rVV10, a gap as narrow as this crystal's is often half the real one, or less."]}, "run_times": {"this_property": ["Our DFT code, r²SCAN single point, 2 runs (8 atoms): 9 s (36 k-points) and 16 s (180 k-points) on 4 vCPUs (Intel Xeon 6975P-C).", "Our DFT code, r²SCAN single point with band energies, 5 runs (8 atoms): from 8 s (100 k-points, bands at 1 k-point) to 52 s (100 k-points, bands at 177 k-points) on 4 vCPUs, summing to 1.8 min.", "Our DFT code, HSE06 single point with band energies (8 atoms, 75 k-points, bands at 4 k-points): 2.3 min on 16 vCPUs (AMD EPYC).", "Our DFT code, r²SCAN DFPT permittivity and Born charges with their ground state (8 atoms, 32 k-points): 2.9 min on 4 vCPUs (AMD EPYC 9R45).", "Our DFT code, r²SCAN DFPT Γ-point phonons with their ground state (8 atoms, 32 k-points): 21 min on 4 vCPUs (AMD EPYC 9R45).", "pydefect, finite-size charge corrections, 184 runs: 2 to 3 s each on 4 vCPUs, summing to 6.5 min.", "Its runs, timed or not, include those on the perfect crystal, and any on an element, but not those behind its hull of competing phases."]}}